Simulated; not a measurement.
{"formula": "AgBr2Cl", "space_group": "Cm", "property": "Bader charges", "method": {"name": "r²SCAN+rVV10, with Bader's analysis of the density", "program": "our DFT code", "known_error": "In our tests on over 100 crystals, our DFT code's and VASP's mean charges of an element differed by 0.01 e in the median, and by about 0.3 e at most, in perchlorates, where our DFT code's match a calculation with all the electrons."}, "notes": ["Sites are numbered by element in the order of the structure's list, and are given only where an element's atoms differ by 0.05 e or more.", "A Bader charge is not an oxidation state: in a salt it's usually smaller, and in an alloy it also counts how the atoms share the space.", "Our own script averages the atoms' charges, and gives any maximum of the density on a bond between two like atoms of a non-metal or metalloid to those atoms."], "caution": "The crystal's structure or ground state is in some doubt; see the notes after the results.", "values": {"mean_charges_e": {"Ag": 0.61, "Br": -0.07, "Cl": -0.47}, "charges_of_unlike_sites_e": {"Br1": -0.2, "Br2": 0.06}, "mean_basin_volumes_Å3": {"Ag": 19.1, "Br": 30.6, "Cl": 25.4}}, "structure": {"cell": {"a": 7.114, "b": 3.987, "c": 7.461, "beta": 91.89}, "sites": [["Ag", "2a", 0, 0, 0], ["Br", "2a", 0.334, 0, 0.2246], ["Br", "2a", 0.4964, 0, 0.5201], ["Cl", "2a", 0.6651, 0, 0.8336]], "relaxed_in": "r²SCAN+rVV10", "starting_structure": "a calculated one from the Alexandria database"}, "ground_state": {"method": "r²SCAN+rVV10", "program": "our DFT code", "energy_above_hull_meV_per_atom": 39, "magnetic_order": "none"}, "notes_on_the_results": {"notes": ["The remaining notes are on the crystal's structure and ground state.", "At its size, the gap in r²SCAN+rVV10 is typically 20 to 40% too narrow, by our tests, and can be under half the real one."]}, "run_times": {"this_property": ["Our DFT code, r²SCAN+rVV10 single point with Bader charges (4 atoms, 360 k-points): 25 s on 4 vCPUs (Intel Xeon)."]}}